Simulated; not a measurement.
{"formula": "C11H11CuN3O8", "space_group": "P-1", "property": "effective masses", "method": {"name": "r²SCAN+rVV10 without spin–orbit coupling or phonons, as the bare bands' conductivity masses, averaged over each edge's carriers at 300 K", "program": "The DFT code and BoltzTraP2 26.3.1"}, "notes": ["A carrier's mass is the harmonic mean over directions.", "The distance to the next band is the least at one k-point, among the states within 0.1 eV of the edge.", "The moments are held in their order, which a real crystal may have lost at 300 K. Another order, even of nearly the same energy, can halve or double a heavy mass.", "Values are capped at 50 mₑ. A heavier mass is only rough, and the interpolation's noise can make it far too light.", "Coordinates of k are in the reciprocal axes of the conventional cell.", "The remaining notes are on the crystal's structure and ground state.", "r²SCAN binds monovalent Cu in oxides too weakly against divalent Cu and the metal, by about 0.1 eV for each Cu atom in our test against measurement. So it makes Cu₂O unstable against CuO and Cu, though the real one is stable.", "Without a U, the gap in r²SCAN+rVV10 of a compound with moments on an open d shell can be several times too narrow.", "r²SCAN+rVV10 can choose the wrong magnetic order, or give one to a crystal that really has none."], "caution": "Some of these results are doubtful; see the notes after them.", "values": {"electron_mass_mₑ": "over 50", "electron_masses_by_direction_mₑ": {"along a": "over 50", "at 2° from c": "over 50", "normal to the ac plane": "over 50"}, "electron_density_of_states_mass_mₑ": 20, "effective_density_of_conduction_states_at_300_K_per_cm3": 2.2e+21, "conduction_bottom_at": "zone-boundary point k = (0, 0.5, 0.5)", "distance_to_the_next_conduction_band_of_its_spin_eV": 0.18, "hole_mass_mₑ": "over 50", "hole_masses_by_direction_mₑ": {"at 8° from a": "over 50", "at 7° from c": "over 50", "at 2° from the normal to the ac plane": "over 50"}, "hole_density_of_states_mass_mₑ": 18, "effective_density_of_valence_states_at_300_K_per_cm3": 2e+21, "valence_top_at": "zone-boundary point k = (0, 0.5, 0)", "distance_to_the_next_valence_band_of_its_spin_eV": 0.11}, "structure": {"cell": {"a": 6.844, "b": 8.947, "c": 11.548, "alpha": 67.3, "beta": 88.23, "gamma": 82.52}, "sites": [["Cu", "2i", 0.2434, 0.2532, 0.2535], ["C", "2i", 0.0159, 0.2481, 0.4653], ["C", "2i", 0.0881, 0.8309, 0.6067], ["C", "2i", 0.2015, 0.8533, 0.0724], ["C", "2i", 0.2106, 0.9585, 0.1338], ["C", "2i", 0.2401, 0.8939, 0.9442], ["C", "2i", 0.2564, 0.1127, 0.0599], ["C", "2i", 0.2879, 0.0471, 0.8716], ["C", "2i", 0.2929, 0.1558, 0.9309], ["C", "2i", 0.3125, 0.3644, 0.9825], ["C", "2i", 0.3319, 0.358, 0.4498], ["C", "2i", 0.4713, 0.4196, 0.3418], ["O", "2i", 0.0079, 0.8365, 0.7062], ["O", "2i", 0.1026, 0.6587, 0.2558], ["O", "2i", 0.1202, 0.6037, 0.0889], ["O", "2i", 0.2132, 0.2552, 0.4221], ["O", "2i", 0.2456, 0.8842, 0.5654], ["O", "2i", 0.404, 0.4962, 0.6487], ["O", "2i", 0.4501, 0.0083, 0.3468], ["O", "2i", 0.4509, 0.3861, 0.2452], ["N", "2i", 0.1386, 0.6948, 0.1438], ["N", "2i", 0.2709, 0.2472, 0.0889], ["N", "2i", 0.3276, 0.3152, 0.886], ["H", "2i", 0.0154, 0.1762, 0.5663], ["H", "2i", 0.0612, 0.6286, 0.5561], ["H", "2i", 0.179, 0.9229, 0.2322], ["H", "2i", 0.2267, 0.8065, 0.9022], ["H", "2i", 0.2407, 0.4626, 0.4581], ["H", "2i", 0.3212, 0.0802, 0.7733], ["H", "2i", 0.3292, 0.487, 0.9721], ["H", "2i", 0.3505, 0.3901, 0.792], ["H", "2i", 0.3787, 0.9565, 0.4236], ["H", "2i", 0.4138, 0.2891, 0.5379], ["H", "2i", 0.4347, 0.9565, 0.6275]], "relaxed_in": "r²SCAN+rVV10", "starting_structure": "a measured one from the Crystallography Open Database"}, "ground_state": {"method": "r²SCAN+rVV10", "program": "dft", "energy_above_hull_meV_per_atom": 289, "magnetic_order": "antiferromagnetic", "kind_of_order_is_decided_in_this_method": false}, "notes_on_the_results": {"notes": ["The conduction band comes within 0.02 eV of its bottom at the zone-boundary point k = (0, 0.5, 0) too.", "Electrons, whose edge lies at the zone-boundary point k = (0, 0.5, 0.5): 150 mₑ along a, 400 at 2° from c and 18000 normal to the ac plane, with a harmonic mean of 330. Their band comes within 0.02 eV of that edge at the zone-boundary point k = (0, 0.5, 0), where the gap counts as direct. Their density-of-states mass, with all bands and valleys, is 19.6 mₑ. At the edge's own wavevector, the next band of its spin lies 0.30 eV higher. Among the states within 0.1 eV of the edge, that vertical distance falls to about 0.18 eV.", "Holes, whose edge lies at the zone-boundary point k = (0, 0.5, 0): 92 mₑ at 8° from a, 360 at 7° from c and 1600 at 2° from the normal to the ac plane, with a harmonic mean of 210. Their density-of-states mass, with all bands and valleys, is 18.3 mₑ. At the edge's own wavevector, the next band of its spin lies 0.13 eV lower. Among the states within 0.1 eV of the edge, that vertical distance falls to about 0.11 eV.", "HSE06 puts the conduction bottom at zone-boundary point k = (0.5, 0, 0), so the electrons' masses may differ from these.", "The remaining notes are on the crystal's structure and ground state.", "Its volume ends 7% smaller than in the measured structure from which it began. The calculation leaves out thermal and zero-point expansion.", "The magnetic order is undecided, since the lowest states are too close to rank with confidence."], "on_the_method": {"known_error": "We have no test on magnets or on crystals of molecules or on bands as narrow as its electrons' and holes', whose masses depend strongly on the functional, and whose real carriers often hop as small polarons."}}, "run_times": {"this_property": ["r²SCAN+rVV10 single point with band energies, 4 runs (68 atoms, 72 k-points, spin-polarised): from 3.2 min (bands at 50 k-points) to 12 min (bands at 320 k-points) on 16 vCPUs (Intel Xeon), summing to 27 min.", "BoltzTraP2, band interpolation and Boltzmann transport (68 atoms, 10 bands, 113 irreducible k-points): 3 s on 4 vCPUs (Intel Xeon).", "Together these used 7.3 vCPU-hours."]}}